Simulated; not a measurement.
{"material": "amorphous Sc₀.₉Ta₀.₁O₁.₃₇N₀.₁₅ on monolayer WSe₂", "family": "amorphous insulators on monolayer channels", "design": {"channel": "WSe2", "host": "Sc", "guest": "Ta", "share": 0.1, "nitrogen": 0.1}, "what": "one cell of amorphous Sc₀.₉Ta₀.₁O₁.₃₇N₀.₁₅", "formula": "Sc38Ta4N6O58", "method": "Quenched from the melt with the learned potential PET-MAD, which also gave the vibrations, and relaxed with its cell in r²SCAN (our DFT code). The gap with vibrations is from one snapshot, so its difference from the gap at rest is noisy. A gap is at Γ. It passes over one filled level for every 20 anions, and up to as many empty ones that are spread over fewer than ten atoms. The number of empty levels that are passed over is 0 in r²SCAN, 1 in HSE06, and in dielectric-dependent PBE0 1 at rest and 1 in the snapshot. So those four gaps may not all end on the same level. With no empty level passed over in each, and the same filled ones, the gaps would be 3.53, 4.47, 4.97 and 4.76 eV. Our DFT code is version 0.2.0, and VASP is version 6.6.1, in our patched build r10. PET-MAD gives forces in two ways, as the gradient of its energy and by a quicker direct prediction, which needn't agree with it. This cell was quenched with the gradient, and the glasses in the method's own check against measurements with the direct forces. The optical permittivity is from r²SCAN in VASP.", "check_against_measurements": {"summary": "This method failed its check, against 20 barriers for holes by photoemission on MoS₂ and WS₂ of one or more layers. A change of insulator was 1.31 eV off (root mean square), where 0.5 was allowed and predicting no change gives 1.28. The values were 1.0 eV off, and the worst, one each of TiO₂ and ZnO, 2.5 eV. Three changes of channel on silica were 0.95 eV off, against 0.57. Six conduction edges by internal photoemission were from 0.4 eV too low to 1.4 eV too high. These figures are from before hydrogen was tethered to the anions in the melt. The channel's gap, which the barrier for electrons subtracts, is unchecked, as are the density, the permittivity and the bonds.", "properties": {}}, "caveats": ["By our own rule, a cell is partly crystallised if its cations' strongest Bragg peak is over half a perfect crystal's. Glassy ones have 0.15 to 0.4 of it, and some lie between.", "The hybrid's gaps of these glasses can miss those of real films by about 2 eV either way. Silica's is 9.9 eV against a measured 8.9 (Afanas'ev and Stesmans, 2000)."], "quench_ps": 13.8, "partly_crystallised": false, "density_g_cm3": 4.307, "optical_permittivity_zz": 4.578, "gap_ev": {"r2scan": 3.532, "hse06": 4.53, "dielectric_dependent_pbe0": 5.032, "dielectric_dependent_pbe0_with_vibrations": 4.908}, "cations": {"Sc": {"anions_around": 5.816, "median_bond_angstrom": 2.114}, "Ta": {"anions_around": 5.75, "median_bond_angstrom": 1.984}}, "largest_force_left_ev_angstrom": 0.043, "structure_from_learned_potential": {"lattice_angstrom": [[11.029, 0.0, 0.0], [0.0, 11.029, 0.0], [0.0, 0.0, 11.029]], "sites_fractional": [["O", 0.3661, 0.633, 0.2914], ["Ta", 0.8914, 0.9547, 0.1332], ["O", 0.9028, 0.3858, 0.0314], ["O", 0.2754, 0.8894, 0.8188], ["O", 0.729, 0.3247, 0.2012], ["O", 0.2536, 0.8318, 0.0516], ["Sc", 0.9482, 0.224, 0.9355], ["Sc", 0.6681, 0.6451, 0.8176], ["Sc", 0.4891, 0.6483, 0.1591], ["Sc", 0.7744, 0.0679, 0.551], ["Sc", 0.6701, 0.1897, 0.0782], ["Sc", 0.5569, 0.8466, 0.633], ["Sc", 0.1829, 0.9814, 0.9558], ["N", 0.2975, 0.3696, 0.9184], ["O", 0.0826, 0.222, 0.0599], ["O", 0.6467, 0.9417, 0.4831], ["Sc", 0.6535, 0.3602, 0.7796], ["N", 0.0606, 0.1563, 0.7888], ["O", 0.0681, 0.4173, 0.8228], ["Sc", 0.1076, 0.1293, 0.2363], ["O", 0.4321, 0.1095, 0.4352], ["O", 0.3689, 0.592, 0.0217], ["Sc", 0.4524, 0.2643, 0.5573], ["Sc", 0.5389, 0.3532, 0.2691], ["O", 0.2958, 0.1226, 0.8981], ["O", 0.8127, 0.679, 0.4687], ["O", 0.7086, 0.1694, 0.4182], ["O", 0.6903, 0.5255, 0.6774], ["O", 0.3877, 0.3536, 0.1508], ["Sc", 0.3632, 0.7541, 0.9239], ["Sc", 0.5836, 0.0584, 0.3381], ["Sc", 0.6718, 0.5648, 0.5094], ["O", 0.7645, 0.8645, 0.9815], ["Sc", 0.313, 0.91, 0.2], ["O", 0.5734, 0.4931, 0.1454], ["O", 0.1476, 0.5049, 0.131], ["O", 0.914, 0.5239, 0.2401], ["O", 0.9589, 0.2497, 0.2974], ["Sc", 0.275, 0.2398, 0.0509], ["O", 0.1796, 0.2972, 0.2543], ["Ta", 0.2881, 0.0236, 0.4869], ["N", 0.7371, 0.9562, 0.2292], ["Sc", 0.3738, 0.7373, 0.4436], ["Sc", 0.191, 0.52, 0.944], ["O", 0.2444, 0.061, 0.134], ["Ta", 0.0017, 0.0287, 0.6883], ["O", 0.7496, 0.5639, 0.9622], ["Sc", 0.2285, 0.281, 0.7687], ["N", 0.0086, 0.8695, 0.7672], ["O", 0.6489, 0.7292, 0.2181], ["Sc", 0.029, 0.6499, 0.1626], ["O", 0.0459, 0.7158, 0.5617], ["O", 0.7154, 0.8188, 0.7247], ["Sc", 0.9832, 0.5847, 0.4311], ["O", 0.3892, 0.3854, 0.409], ["O", 0.9137, 0.7845, 0.1257], ["O", 0.1437, 0.3397, 0.6004], ["N", 0.2561, 0.8904, 0.3765], ["O", 0.5214, 0.7741, 0.0193], ["O", 0.1357, 0.4786, 0.3952], ["Sc", 0.9708, 0.3197, 0.6711], ["O", 0.6509, 0.4258, 0.4039], ["O", 0.3803, 0.9022, 0.5891], ["O", 0.6053, 0.2967, 0.9516], ["O", 0.5517, 0.9933, 0.7476], ["O", 0.3224, 0.1501, 0.6409], ["Sc", 0.078, 0.2958, 0.4337], ["Sc", 0.2657, 0.4688, 0.5278], ["Sc", 0.4658, 0.4272, 0.9897], ["Sc", 0.2766, 0.4549, 0.2585], ["O", 0.9179, 0.4109, 0.4999], ["O", 0.8398, 0.3358, 0.8], ["Sc", 0.7026, 0.9736, 0.8406], ["Sc", 0.9362, 0.7813, 0.922], ["O", 0.8718, 0.6582, 0.7883], ["Sc", 0.7613, 0.489, 0.1247], ["O", 0.0266, 0.6302, 0.9724], ["Sc", 0.7092, 0.8042, 0.3723], ["O", 0.4915, 0.9203, 0.2253], ["O", 0.9025, 0.9279, 0.5285], ["O", 0.5988, 0.2525, 0.6511], ["Sc", 0.0207, 0.3716, 0.1696], ["Ta", 0.6233, 0.8883, 0.1047], ["O", 0.5361, 0.5005, 0.8386], ["Sc", 0.3967, 0.5682, 0.7343], ["O", 0.9994, 0.9796, 0.2647], ["N", 0.3034, 0.642, 0.5785], ["O", 0.9431, 0.169, 0.5622], ["O", 0.248, 0.6465, 0.8174], ["O", 0.5987, 0.0257, 0.0029], ["O", 0.1427, 0.9604, 0.5881], ["O", 0.3688, 0.3955, 0.6624], ["Sc", 0.0574, 0.8691, 0.4258], ["O", 0.8237, 0.055, 0.7342], ["O", 0.5622, 0.7159, 0.4803], ["O", 0.0499, 0.721, 0.3253], ["Sc", 0.8008, 0.3157, 0.3748], ["Sc", 0.379, 0.0289, 0.7623], ["Sc", 0.9117, 0.5028, 0.8817], ["O", 0.5474, 0.1792, 0.2123], ["O", 0.1655, 0.128, 0.4157], ["O", 0.4931, 0.7246, 0.7679], ["Sc", 0.1869, 0.7743, 0.6827], ["O", 0.012, 0.9523, 0.0015], ["O", 0.839, 0.1104, 0.0392], ["Sc", 0.8872, 0.7711, 0.6449]]}, "structure_after_r2scan": {"lattice_angstrom": [[11.016, 0.244, 0.087], [0.244, 10.908, -0.074], [0.087, -0.074, 11.058]], "sites_fractional": [["O", 0.3663, 0.631, 0.2925], ["Ta", 0.9005, 0.9689, 0.1429], ["O", 0.9066, 0.3817, 0.0298], ["O", 0.2638, 0.8913, 0.8236], ["O", 0.7302, 0.3186, 0.2002], ["O", 0.2353, 0.8348, 0.0579], ["Sc", 0.9489, 0.2163, 0.9355], ["Sc", 0.6738, 0.6493, 0.8198], ["Sc", 0.487, 0.6465, 0.1614], ["Sc", 0.7438, 0.0944, 0.5718], ["Sc", 0.6672, 0.1827, 0.0789], ["Sc", 0.5567, 0.8468, 0.627], ["Sc", 0.1782, 0.991, 0.9675], ["N", 0.3023, 0.367, 0.9215], ["O", 0.0891, 0.2058, 0.0561], ["O", 0.6506, 0.9441, 0.4883], ["Sc", 0.6586, 0.3578, 0.7797], ["N", 0.0554, 0.1584, 0.7777], ["O", 0.0767, 0.4166, 0.8251], ["Sc", 0.1258, 0.1265, 0.2463], ["O", 0.4298, 0.1082, 0.438], ["O", 0.3744, 0.5957, 0.024], ["Sc", 0.4554, 0.2591, 0.5599], ["Sc", 0.5414, 0.3511, 0.2719], ["O", 0.2936, 0.1228, 0.8997], ["O", 0.8113, 0.6873, 0.4635], ["O", 0.6971, 0.1745, 0.4163], ["O", 0.6871, 0.5238, 0.6761], ["O", 0.3922, 0.3557, 0.1514], ["Sc", 0.3534, 0.7574, 0.9304], ["Sc", 0.5831, 0.0547, 0.3383], ["Sc", 0.6843, 0.5639, 0.5088], ["O", 0.7329, 0.8155, 0.9538], ["Sc", 0.3374, 0.9011, 0.192], ["O", 0.5728, 0.487, 0.1437], ["O", 0.1484, 0.5071, 0.1289], ["O", 0.9166, 0.5273, 0.2342], ["O", 0.9681, 0.2531, 0.2952], ["Sc", 0.2828, 0.2388, 0.0562], ["O", 0.1864, 0.2982, 0.2458], ["Ta", 0.2865, 0.0255, 0.4877], ["N", 0.7363, 0.9539, 0.2206], ["Sc", 0.376, 0.7417, 0.442], ["Sc", 0.1917, 0.5205, 0.9415], ["O", 0.2655, 0.0596, 0.138], ["Ta", 0.989, 0.0249, 0.6849], ["O", 0.7471, 0.5551, 0.9609], ["Sc", 0.2248, 0.2828, 0.7724], ["N", 0.0037, 0.8642, 0.761], ["O", 0.6671, 0.7078, 0.1939], ["Sc", 0.0238, 0.6549, 0.1572], ["O", 0.0487, 0.7141, 0.5539], ["O", 0.7124, 0.814, 0.7119], ["Sc", 0.9817, 0.5919, 0.4232], ["O", 0.3934, 0.3806, 0.4126], ["O", 0.9065, 0.797, 0.1136], ["O", 0.1429, 0.3462, 0.5984], ["N", 0.2588, 0.8991, 0.3686], ["O", 0.4767, 0.8105, 0.0601], ["O", 0.1432, 0.4861, 0.3947], ["Sc", 0.9709, 0.3166, 0.6687], ["O", 0.6565, 0.4328, 0.3973], ["O", 0.3774, 0.9011, 0.5888], ["O", 0.6084, 0.2883, 0.946], ["O", 0.5468, 0.9982, 0.7401], ["O", 0.3219, 0.1529, 0.6442], ["Sc", 0.082, 0.314, 0.4286], ["Sc", 0.2695, 0.4718, 0.5316], ["Sc", 0.4691, 0.4242, 0.9892], ["Sc", 0.2771, 0.4607, 0.2565], ["O", 0.9186, 0.4181, 0.4902], ["O", 0.8439, 0.3397, 0.8007], ["Sc", 0.6892, 0.9633, 0.838], ["Sc", 0.9328, 0.7825, 0.9168], ["O", 0.8719, 0.6545, 0.7846], ["Sc", 0.7585, 0.4902, 0.1269], ["O", 0.0238, 0.6308, 0.9696], ["Sc", 0.6897, 0.8029, 0.366], ["O", 0.5149, 0.8896, 0.2686], ["O", 0.9067, 0.9342, 0.5377], ["O", 0.6156, 0.239, 0.6454], ["Sc", 0.0248, 0.3691, 0.1626], ["Ta", 0.6393, 0.8661, 0.1008], ["O", 0.5389, 0.4995, 0.8401], ["Sc", 0.4066, 0.574, 0.7324], ["O", 0.0056, 0.9881, 0.2714], ["N", 0.31, 0.6471, 0.5795], ["O", 0.9137, 0.1752, 0.5696], ["O", 0.2514, 0.6464, 0.818], ["O", 0.6103, 0.014, 0.0058], ["O", 0.1411, 0.9612, 0.5876], ["O", 0.3748, 0.3972, 0.6636], ["Sc", 0.0569, 0.8717, 0.4289], ["O", 0.815, 0.0541, 0.7507], ["O", 0.5632, 0.714, 0.4768], ["O", 0.0433, 0.7285, 0.3181], ["Sc", 0.8031, 0.3086, 0.3721], ["Sc", 0.3699, 0.0243, 0.762], ["Sc", 0.9139, 0.501, 0.8829], ["O", 0.5433, 0.1744, 0.2116], ["O", 0.1654, 0.1404, 0.4243], ["O", 0.4942, 0.7329, 0.7818], ["Sc", 0.1835, 0.7759, 0.6856], ["O", 0.0028, 0.9573, 0.9936], ["O", 0.8416, 0.1154, 0.052], ["Sc", 0.8854, 0.7708, 0.6385]]}, "run_times": ["r²SCAN and HSE06 on the channel in our DFT code, 2 runs (3 to 12 atoms): 24 to 45 s each on 16 vCPUs (AMD EPYC, Intel Xeon).", "melt and quench of the film with PET-MAD, 16 runs (138 atoms): 1,621 to 3,573 s each on 4 vCPUs (AMD EPYC).", "relaxation of the sheet on the film with PET-MAD and D3, 16 runs (174 atoms): 411 to 830 s each on 4 vCPUs (AMD EPYC).", "r²SCAN+rVV10 relaxation of the stack in our DFT code, 16 runs (174 atoms): 95 to 420 s each on 16 vCPUs (AMD EPYC, Intel Xeon).", "melt, quench and vibrations of the glass with PET-MAD, on its energy's gradient, 6 runs (106 atoms): 3,621 to 3,805 s each on 4 vCPUs (AMD EPYC).", "r²SCAN relaxation of the glass in our DFT code, 6 runs (106 atoms): 152 to 903 s each on 16 vCPUs (AMD EPYC, Intel Xeon).", "levels of the glass in our DFT code, once with HSE06 and twice with dielectric-dependent PBE0, 6 runs (106 atoms): 280 to 462 s each on 16 vCPUs (AMD EPYC, Intel Xeon)."]}